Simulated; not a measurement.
{"formula": "C5H16Cl2MgO9P2", "space_group": "P-1", "property": "Bader charges", "method": {"name": "r²SCAN+rVV10, with Bader's analysis of the density", "program": "our DFT code", "known_error": "In our tests on over 100 crystals, our DFT code's and VASP's mean charges of an element differed by 0.01 e in the median, and by about 0.3 e at most, in perchlorates, where our DFT code's match a calculation with all the electrons."}, "notes": ["Sites are numbered by element in the order of the structure's list, and are given only where an element's atoms differ by 0.05 e or more.", "A Bader charge is not an oxidation state: in a salt it's usually smaller, and in an alloy it also counts how the atoms share the space.", "Our own script averages the atoms' charges, and gives any maximum of the density on a bond between two like atoms of a non-metal or metalloid to those atoms.", "The remaining notes are on the crystal's structure and ground state.", "The gap in r²SCAN+rVV10 is typically 20 to 30% too narrow, by our tests."], "structure": {"cell": {"a": 7.269, "b": 8.285, "c": 11.646, "alpha": 95.21, "beta": 98.25, "gamma": 92.47}, "sites": [["Mg", "1a", 0, 0, 0], ["Mg", "1e", 0.5, 0.5, 0], ["H", "2i", 0.0104, 0.3074, 0.1547], ["H", "2i", 0.0615, 0.2503, 0.3615], ["H", "2i", 0.0812, 0.4606, 0.4077], ["H", "2i", 0.1549, 0.5931, 0.7699], ["H", "2i", 0.2527, 0.3712, 0.3318], ["H", "2i", 0.2379, 0.6767, 0.5035], ["H", "2i", 0.2923, 0.5547, 0.1697], ["H", "2i", 0.3168, 0.0171, 0.1463], ["H", "2i", 0.3271, 0.1741, 0.0881], ["H", "2i", 0.3311, 0.7814, 0.9293], ["H", "2i", 0.3627, 0.9658, 0.5396], ["H", "2i", 0.416, 0.6218, 0.6118], ["H", "2i", 0.4773, 0.8047, 0.0404], ["H", "2i", 0.4742, 0.6634, 0.1944], ["H", "2i", 0.473, 0.6931, 0.4811], ["H", "2i", 0.4641, 0.0888, 0.3486], ["C", "2i", 0.0072, 0.6008, 0.7757], ["C", "2i", 0.1044, 0.3693, 0.3385], ["C", "2i", 0.1136, 0.1814, 0.7405], ["C", "2i", 0.3969, 0.8786, 0.6032], ["C", "2i", 0.38, 0.7067, 0.5467], ["P", "2i", 0.0674, 0.3187, 0.8685], ["P", "2i", 0.2713, 0.0235, 0.7898], ["O", "2i", 0.0463, 0.7816, 0.0643], ["O", "2i", 0.0632, 0.5541, 0.1901], ["O", "2i", 0.1801, 0.9474, 0.8808], ["O", "2i", 0.2385, 0.1008, 0.1159], ["O", "2i", 0.2477, 0.3985, 0.9277], ["O", "2i", 0.2628, 0.8891, 0.684], ["O", "2i", 0.4251, 0.5546, 0.1638], ["O", "2i", 0.4479, 0.7397, 0.9639], ["O", "2i", 0.4639, 0.1029, 0.8224], ["Cl", "2i", 0.1043, 0.9126, 0.3306], ["Cl", "2i", 0.2156, 0.2935, 0.6385]], "relaxed_in": "r²SCAN+rVV10", "starting_structure": "a measured one from the Crystallography Open Database"}, "values": {"mean_charges_e": {"Mg": 1.79, "H": 0.26, "C": 0.0, "P": 3.67, "O": -1.43, "Cl": -0.22}, "charges_of_unlike_sites_e": {"H1": 0.09, "H2": 0.06, "H3": 0.01, "H4": 0.05, "H5": 0.02, "H6": 0.03, "H7": 0.64, "H8": 0.63, "H9": 0.62, "H10": 0.63, "H11": 0.03, "H12": 0.03, "H13": 0.64, "H14": 0.62, "H15": 0.03, "H16": 0.05, "C1": 0.4, "C2": -0.01, "C3": -0.83, "C4": 0.46, "C5": -0.01, "O1": -1.57, "O2": -1.39, "O3": -1.57, "O4": -1.27, "O5": -1.58, "O6": -1.38, "O7": -1.28, "O8": -1.3, "O9": -1.53}, "mean_basin_volumes_Å3": {"Mg": 4.7, "H": 4.9, "C": 9.1, "P": 3.4, "O": 16.4, "Cl": 29.0}}, "ground_state": {"method": "r²SCAN+rVV10", "program": "our DFT code", "energy_above_hull_meV_per_atom": 137, "magnetic_order": "none"}, "run_times": {"this_property": ["Our DFT code, r²SCAN+rVV10 single point with Bader charges (70 atoms, 60 k-points): 65 s on 16 vCPUs (AMD EPYC)."]}}